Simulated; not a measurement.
{"material": "amorphous Al₅₆B₂₂Y₂₂ oxide", "nominal_atomic_percent": {"Al": 22.4, "B": 8.8, "O": 60.0, "Y": 8.8}, "how_its_cells_were_made": "The learned potential PET-MAD-S 1.6 cooled 6 melts of about 100 atoms (starting temperature 3800 to 4200 K) at 100 to 120 K/ps, with its pressure corrected to DFT's, to 45% of their starting temperature, and then to 300 K in a few ps. VASP, in r²SCAN+rVV10 without spin, then relaxed each glass's atoms and volume at 0 K. Springs kept the hot anions from pairing. So fast a quench leaves more disorder than a real glass has, and the composition may really crystallise or unmix.", "cell": "Number 2 of 6. One cell's values scatter about the glass's.", "atoms_in_the_cell": {"Al": 23, "B": 8, "O": 60, "Y": 9}, "structure": {"method": "A learned potential's quench, last relaxed in r²SCAN+rVV10 by our DFT code.", "cubic_cell_side_angstrom": 10.45, "positions_angstrom": {"Al": [[0.6, 6.38, 5.06], [0.12, 6.59, 8.04], [4.97, 8.19, 4.87], [1.55, 0.73, 2.33], [3.21, 5.72, 6.34], [6.55, 5.69, 1.36], [8.67, 10.44, 7.12], [3.91, 2.67, 6.89], [5.35, 5.17, 8.31], [6.35, 2.36, 5.05], [3.16, 2.29, 4.26], [3.41, 9.7, 0.1], [4.51, 7.95, 7.64], [1.25, 4.74, 10.0], [0.44, 3.34, 3.07], [3.82, 4.18, 0.61], [2.17, 1.76, 9.51], [9.04, 1.29, 1.19], [5.85, 0.5, 1.12], [2.77, 7.21, 9.59], [9.14, 6.51, 0.79], [6.0, 0.13, 6.77], [0.46, 9.21, 6.7]], "B": [[9.93, 1.73, 8.66], [4.84, 4.27, 3.16], [2.0, 10.42, 4.78], [0.62, 6.39, 2.61], [4.75, 1.12, 9.06], [4.01, 10.15, 3.03], [7.59, 4.04, 6.95], [6.44, 2.89, 1.12]], "O": [[9.3, 1.61, 7.44], [0.29, 0.54, 1.18], [0.79, 2.18, 8.54], [2.61, 8.22, 0.68], [1.08, 7.49, 9.17], [3.26, 0.48, 4.25], [1.95, 2.43, 2.93], [10.04, 5.07, 0.08], [0.95, 0.13, 3.9], [2.3, 3.26, 0.01], [8.46, 10.44, 2.36], [0.56, 7.46, 6.48], [4.11, 8.57, 9.23], [3.7, 1.91, 8.5], [7.23, 3.99, 1.12], [7.12, 1.7, 0.88], [8.08, 6.3, 2.25], [4.12, 6.71, 5.23], [5.29, 0.21, 2.76], [6.7, 4.05, 8.03], [5.5, 7.09, 1.58], [6.68, 8.12, 4.5], [7.55, 6.05, 10.27], [7.37, 0.86, 5.84], [0.89, 4.98, 8.27], [6.41, 9.44, 0.52], [8.89, 4.19, 7.31], [9.43, 9.58, 5.72], [10.11, 3.02, 4.63], [4.88, 9.17, 6.4], [4.02, 8.79, 3.51], [3.76, 4.72, 2.37], [4.51, 0.71, 10.35], [7.11, 3.9, 5.69], [1.89, 9.93, 6.01], [5.07, 1.66, 6.07], [0.33, 5.05, 2.8], [3.07, 10.38, 1.91], [5.08, 2.88, 1.17], [8.87, 6.95, 8.05], [7.31, 9.36, 7.48], [1.39, 7.0, 3.6], [5.84, 0.8, 8.41], [5.0, 4.94, 9.99], [4.65, 3.22, 4.07], [2.08, 0.06, 9.76], [0.21, 7.12, 1.57], [9.57, 2.65, 2.18], [9.32, 6.06, 4.95], [7.36, 2.37, 3.66], [5.89, 6.82, 7.81], [3.23, 6.73, 7.82], [9.22, 1.82, 9.83], [4.17, 4.4, 7.13], [10.09, 9.73, 8.19], [2.62, 5.7, 0.16], [8.81, 8.24, 0.35], [2.49, 2.56, 5.87], [1.69, 5.16, 5.67], [6.02, 4.91, 3.07]], "Y": [[0.47, 3.45, 6.61], [8.15, 7.56, 6.06], [7.18, 8.08, 9.36], [3.45, 6.99, 2.3], [7.25, 8.53, 2.31], [8.98, 0.98, 4.18], [8.24, 4.42, 3.62], [8.35, 4.1, 9.57], [0.34, 9.11, 10.39]]}}, "density": {"method": "The volume that VASP's r²SCAN+rVV10 gave after the learned potential's quench.", "known_error": "It was 4% from the measured density (root mean square) in 45 oxide glasses and dense films.", "g_per_cm3": 3.59}, "thermal_conductivity": {"method": "Calculated by the harmonic theory of Allen and Feldman, in r²SCAN+rVV10 without spin, by our plane-wave PAW DFT code. That relaxed the cell's atoms again at its volume, to 0.003 eV/Å, and found its force constants by perturbation theory, at 500 eV and Γ. They were interpolated to 4×4×4 wavevectors, with the long-ranged forces of the Born charges. A mode's diffusivity sums its couplings to the others by the heat flux, and we gave that sum's delta function a Gaussian's standard deviation of 1.5 meV, which is four spacings of the lower half of the modes. The modes have Bose–Einstein statistics, and the structure is frozen at every temperature. Anharmonicity, the long free paths of sound waves, any electrons' heat and a film's interfaces are left out.", "known_error": "It usually reads low, and it failed its check on films. For about 55 bulk oxide glasses at room temperature, it gave a median 0.8 of the measured value, and 0.65 to 1.1 for eight in ten. About a quarter of those were measured as diffusivities, which we multiplied by our own heat capacities. For 19 oxide and nitride films the median was 0.8 too, but that range was 0.5 to 1.6, and it predicted the changes between one laboratory's films no better than assuming none. In–Zn and In–Ga–Zn oxides read 0.45 to 0.75, and no oxide of Hf or Zr could be checked. Other temperatures are nearly unchecked, and the cold values can be much lower still, as Si₃N₄'s was at 100 K.", "at_300_k_w_per_m_k": 1.03, "along_x_y_and_z_at_300_k_w_per_m_k": [1.02, 1.06, 1.0], "by_temperature_w_per_m_k": {"100 K": 0.469, "150 K": 0.68, "200 K": 0.834, "250 K": 0.946, "300 K": 1.03, "400 K": 1.13, "500 K": 1.19, "600 K": 1.23}}, "dielectric_response": {"method": "Perturbation theory in r²SCAN+rVV10 by our DFT code, on a shifted 2×2×2 mesh, with the ions' part from the harmonic modes at Γ. One soft mode can dominate that part in a cell.", "known_error": "These weren't themselves checked against measurements. In 356 oxide cells both constants were a median 2% above those of a method in VASP, whose static constant erred by about 25% against measured oxides. That one was 1.6 to 1.8 times too high for five of nine films with much La or Zr, and only 0.4 to 0.6 of the four highest measured constants, those of Nb₂O₅, SrTa₂O₆, LaLuO₃ and a bismuth borate.", "electronic_dielectric_constant": 3.02, "static_dielectric_constant": 12.1, "mean_born_charges_e": {"Al": 2.76, "B": 2.21, "O": -1.9, "Y": 3.68}}, "run_times": ["r²SCAN+rVV10 relaxation, perturbation theory with a field and Allen–Feldman sums in our DFT code (100 atoms): 420 s on 16 vCPUs (AMD EPYC)."]}